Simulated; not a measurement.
{"formula": "TbMnO3", "space_group": "Pnma", "property": "the electronic permittivity and Born charges in a chosen functional, on the same structure", "method": {"name": "the electrons' response, starting from the crystal as relaxed in r²SCAN+U (U = 1.7 eV on Mn)", "program": "our DFT code", "settings": {"functional": "hse06"}, "run_in": "HSE06", "as_run": ["Our DFT code calculated the response to a field by perturbation theory in HSE06, on the structure from r²SCAN+U, in its magnetic order."], "by_quantity": ["birefringence: HSE06, on the structure from r²SCAN+U, of the electrons alone, at long wavelengths; in size", "electronic permittivity: HSE06, on the structure from r²SCAN+U", "refractive index: HSE06, on the structure from r²SCAN+U, of the electrons alone, at long wavelengths"], "in_general": "Perturbation theory in the chosen functional, with no U, gives the electrons' response to a uniform field, with local fields and exchange and correlation. The structure and magnetic order stay the ground state's, so a difference between functionals is the electrons' alone. Against about 20 crystals' measurements, the mean permittivity in PBEsol was typically 10% high, in r²SCAN 4% high and in HSE06 2% off, more at narrow gaps. Our DFT code, or in a repeat VASP, gives the permittivity and the Born charges, and our own scripts impose the crystal's symmetry and the charges' sum rule, and take square roots for the indices.", "caveats": ["Our PAW files hold the 4f electrons of Tb in the core, as those of a trivalent ion, so its 4f moments and levels are left out unless a method treats that shell by name."]}, "structure": {"cell": {"a": 5.845, "b": 7.403, "c": 5.287}, "sites": [["Tb", "4c", 0.0832, 0.25, 0.4818], ["Mn", "4a", 0, 0, 0], ["O", "4c", 0.4632, 0.25, 0.6119], ["O", "8d", 0.1741, 0.5534, 0.7029]], "relaxed_in": "r²SCAN+U (U = 1.7 eV on Mn)", "starting_structure": "a measured one from the Crystallography Open Database"}, "values": {"electronic_permittivity_in_HSE06": 4.96, "refractive_index_in_HSE06": 2.227, "birefringence_in_HSE06": 0.085}, "notes_on_the_results": {"notes": ["Our DFT code calculated the response to a field by perturbation theory in HSE06, on the structure from r²SCAN+U, in its magnetic order.", "Electronic permittivity ε∞, with the ions held: 4.81 along a, 4.89 along b and 5.19 along c, with a mean of 4.96. Well below the gap and above the vibrations, the mean gives a refractive index of 2.227, and the birefringence is 0.085.", "Born charges in e, as means over directions: Tb +3.85, Mn +3.39 (principal values +2.90, +3.52 and +3.74), O1 −2.37 (principal values −3.21, −2.14 and −1.77), O2 −2.43 (principal values −3.08, −2.23 and −1.98)."]}, "run_times": {"this_calculation": ["Our DFT code, HSE06 single point (20 atoms, 36 k-points, spin-polarised): 1.9 min on 16 vCPUs (AMD EPYC).", "Our DFT code, HSE06 DFPT permittivity and Born charges with their ground state (20 atoms, 36 k-points, 144-point k-mesh for the field's response in a reduced basis, 12-point k-mesh for the exact exchange in that response, spin-polarised): 2.5 h on 32 vCPUs (Intel Xeon).", "Together these used 79 vCPU-hours."]}}